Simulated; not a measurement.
{"step": "CCNH* → CCN* + H*", "face": "NiSi(111)", "about": "Part of a network of reactions for the thermal atomic layer deposition of NiSi on itself. The slab was cut from the crystal at rev-vdW-DF2's lattice (a = 5.156, b = 3.364, c = 5.600 Å), and is 8.2 Å thick, with its lowest 57% of atoms held and Ni and Si outermost. In rev-vdW-DF2 it had the lowest surface energy, by only 1 to 3%, of 39 endings of 9 low-index faces that aren't polar, each in its smallest cell, at chemical potentials midway between those of the film's equilibria with its two neighbouring solids. In rev-vdW-DF2's tests of this slab with Cl, CO and an adatom, a finer k-mesh than the energies' moved an energy of adsorption by up to 0.01 eV (0.8%), a wider cell (where the site was the same) by 0.009 eV (0.7%), and more held layers by 0.03 eV (2.3%), where the percentages are of those energies' mean size.", "method": "Plane-wave PAW DFT in our DFT code. rev-vdW-DF2 made the structures and vibrations, from starts that learned potentials proposed, and r²SCAN+rVV10, optB88-vdW and RPBE are single points on those structures. optB88-vdW is close kin to rev-vdW-DF2, so their agreement shows little, and RPBE has no dispersion, so it binds large fragments too weakly. A star marks what is adsorbed. Each fragment is alone in its cell on a clean face, where a film that grows is crowded and rough. Energies are electronic, with no zero-point energy unless they say so. The slab is Ni42Si48, with its lowest 51 atoms held, in a cell of 1.16 nm² by 25 Å, with a dipole correction. Its k-mesh is 2×2 shifted for structures and 3×3 shifted for energies, which are extrapolated from a Gaussian smearing of 0.2 eV. Each energy had a search for lower electronic states. rev-vdW-DF2's also tested for a magnet, and the other methods have spin only where it found one. Wavenumbers are with the slab held still, so by the reduced mass the stretch of a bond to one of its atoms is too low, by up to about half where that atom is much the lighter. Reactants and products are each at their lowest found, and apart, from runs that aren't among those timed here. Atoms count as bonded within 1.22 times the sum of their covalent radii plus 0.1 Å, and hollows of different stacking aren't told apart.", "search": "The learned potential PET-MAD began 18 scans and 40 guesses with the bonds half made, and refined the lowest, which it also tried at 24 other places. Another learned potential climbed from 32 copies of the lowest tops. A second search began from a low pose of CCNH* that DFT had relaxed. DFT tried 2 of the lowest paths, and a lower one may exist. Moves between sites and conformers are taken to be faster than the step. One calculator jumped between all these structures, which is the likely cause of any warning on its trajectory's energy.", "known_errors": ["Against 15 barriers of small molecules on Ru, Rh, Ir and NiAl, derived from measurements (three are those of functionals that match molecular beams, one of them RPBE), the mean absolute error was 0.41 eV (46% of the mean size) in rev-vdW-DF2, 0.50 (55%) in r²SCAN+rVV10, 0.35 (39%) in optB88-vdW and 0.16 (18%) in RPBE. On average rev-vdW-DF2 put the 7 from the gas 0.56 eV (77%) too low, the 5 splittings on the surface 0.29 eV (31%) too low and the 3 recombinations 0.28 eV (22%) too high. In rev-vdW-DF2, 29 differences between them of over 0.2 eV (0.87 on average) were 58% off, and 86% had the right sign. So rev-vdW-DF2 missed our pass mark (0.2 eV and 25%, with differences under 50% off and 85% right in sign). RPBE met it. Trends between faces are barely tested. No measured case had a halogen, a precursor or a large ligand, or was on Mo or a silicide.", "A random 162 steps were searched again on PET-MAD alone, about three times as hard and from another seed. In rev-vdW-DF2 its top was over 0.1 eV lower (about 14% of a typical barrier) in 24, and that much higher in 11. Only 10 of the lower ones were converged saddles that lead to the products, and those were at most 0.5 eV lower.", "As a test of the program alone, VASP made r²SCAN+rVV10 single points on the same structures for 1099 steps of smaller fragments without spin. Its barriers differed from our DFT code's by a mean 0.004 eV (0.6% of their mean size), and by at most 0.03."], "outcome": "The top is a saddle that was converged on DFT's forces, with a negative curvature along its mode. DFT relaxations from its two sides gave the structures before and after it. Those could stop at 0.05 eV/Å, so either may be a shelf and no true minimum.", "top_above_the_reactants_eV": {"rev-vdW-DF2": 1.37, "r²SCAN+rVV10": 1.47, "optB88-vdW": 1.38, "RPBE": 1.41, "range": "0.10 eV, 7% of their mean size (0.10 eV without RPBE)"}, "reaction_energy_eV": {"rev-vdW-DF2": -0.13, "r²SCAN+rVV10": -0.18, "optB88-vdW": -0.19, "RPBE": -0.14, "range": "0.06 eV, 38% of their mean size (0.06 eV without RPBE)", "signs": "agree"}, "rates": {"about": "By transition-state theory, at kT/h over the highest in free energy of the top and the two sides, with no tunnelling, diffusion or count of equivalent paths. Where two fragments meet, a constant is per site, and is to be multiplied by both coverages. The adsorbate's atoms vibrate harmonically on a rigid slab, with imaginary modes and those under 50 cm⁻¹ raised to that, which understates the entropy of what is loosely bound.", "°C": [200, 300, 400], "forward": {"rev-vdW-DF2_zero_point_change_to_the_top_eV": -0.19, "rev-vdW-DF2_prefactor_over_the_top_at_300_°C_per_s": "1.7e+13", "log10_rate_constant_per_s": {"rev-vdW-DF2": [0.6, 2.9, 4.5], "r²SCAN+rVV10": [-0.5, 2.0, 3.7], "optB88-vdW": [0.4, 2.7, 4.4], "RPBE": [0.2, 2.5, 4.2], "range": [1.1, 0.9, 0.8], "range_without_RPBE": [1.1, 0.9, 0.8]}}, "backward": {"rev-vdW-DF2_zero_point_change_to_the_top_eV": -0.07, "rev-vdW-DF2_prefactor_over_the_top_at_300_°C_per_s": "1.2e+13", "log10_rate_constant_per_s": {"rev-vdW-DF2": [-2.2, 0.6, 2.5], "r²SCAN+rVV10": [-3.8, -0.8, 1.3], "optB88-vdW": [-3.0, -0.1, 1.9], "RPBE": [-2.7, 0.1, 2.1], "range": [1.6, 1.4, 1.2], "range_without_RPBE": [1.6, 1.4, 1.2]}}}, "in_rev-vdW-DF2": {"apart": {"CCNH*": "C to 1 Ni and 2 Si; C to 1 Ni and 1 Si; N to 1 Ni and 1 Si", "CCN*": "C to 1 Ni and 2 Si; C to 1 Ni and 1 Si; N to 1 Ni and 1 Si", "H*": "H to 1 Si"}, "along_the_path": {"before": {"eV_against_the_top_on_the_structures_mesh": -1.36, "parting_N3–H4_Å": 1.03, "bonded": "C to 1 Ni and 2 Si; C to 1 Ni and 1 Si; N to 1 Ni and 1 Si"}, "top": {"eV_against_the_top_on_the_structures_mesh": 0.0, "parting_N3–H4_Å": 1.66, "bonded": "C to 1 Ni and 2 Si; C to 1 Ni and 1 Si; N to 1 Ni and 1 Si; H to 1 Ni"}, "after": {"eV_against_the_top_on_the_structures_mesh": -1.56, "parting_N3–H4_Å": 4.27, "bonded": "C to 1 Ni and 2 Si; C to 1 Ni and 1 Si; N to 1 Ni and 1 Si; H to 1 Si"}}, "at_the_top": {"bonds_to_the_slab_Å": {"C1–Si(s)": [1.86, 1.9], "C1–Ni(s)": [2.12], "C2–Si(s)": [1.93], "C2–Ni(s)": [2.35], "N3–Si(s)": [1.77], "N3–Ni(s)": [2.11], "H4–Ni(s)": [1.52]}, "own_bonds_Å": {"C1–C2": 1.42, "C2–N3": 1.37}, "bader_charge_e": -2.94, "bader_charges_e": {"C1": -1.44, "C2": -0.15, "N3": -1.39, "H4": 0.04}, "work_function_eV": {"clean": 4.92, "with_it": 4.9}, "d_band_centre_of_the_bonded_atoms_when_clean_eV": -2.1, "largest_move_of_a_slab_atom_Å": 0.49, "wavenumbers_cm-1": "1011i 272 375 394 410 498 512 676 832 1044 1251 1731", "structure_Å": "C1 0.00 0.00 0.25; C2 -0.10 -1.38 0.56; N3 -1.30 -2.02 0.73; H4 -2.47 -0.96 1.20; Ni(s) 0.72 -0.81 -1.57; Si(s) -1.50 0.53 -0.71; Si(s) 1.65 0.84 -0.18; Si(s) 1.50 -2.33 0.05; Si(s) -1.71 -3.48 -0.19; Ni(s) -3.07 -1.31 -0.15"}}, "run_times": ["a search for a fragment's poses with the learned potential PET-MAD (94 atoms): 683 s on 16 vCPUs (Intel Xeon).", "a search for a step's saddles with the learned potential PET-MAD, 2 runs (94 atoms): 626 to 1,193 s each on 16 vCPUs (AMD EPYC, Intel Xeon).", "rev-vdW-DF2 search for a saddle and its ends in our DFT code, with the learned potential PET-MAD choosing the steps, 2 runs (94 atoms): 380 to 1,365 s each on 16 vCPUs (AMD EPYC, Intel Xeon).", "rev-vdW-DF2 relaxation of a slab in our DFT code (90 atoms): 40 s on 16 vCPUs (AMD EPYC).", "rev-vdW-DF2 single point on a slab in our DFT code, with a search for lower electronic states, 3 runs (90 to 94 atoms): 27 to 353 s each on 16 vCPUs (AMD EPYC, Intel Xeon).", "r²SCAN+rVV10 single point on a slab in our DFT code, with a search for lower electronic states, 2 runs (90 to 94 atoms): 126 to 578 s each on 16 vCPUs (AMD EPYC, Intel Xeon).", "optB88-vdW single point on a slab in our DFT code, with a search for lower electronic states, 2 runs (90 to 94 atoms): 44 to 96 s each on 16 vCPUs (AMD EPYC, Intel Xeon).", "RPBE single point on a slab in our DFT code, with a search for lower electronic states, 2 runs (90 to 94 atoms): 29 to 40 s each on 16 vCPUs (AMD EPYC).", "searches for saddles and their ends with a learned potential, and not DFT (94 atoms): 6 s on one shared H100.", "rev-vdW-DF2 force constants of an adsorbate by finite differences in our DFT code (94 atoms): 1,424 s on 16 vCPUs (Intel Xeon)."]}